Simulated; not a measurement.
{"formula": "MnRhCuGa", "space_group": "F-43m", "property": "magnetocrystalline anisotropy and orbital moments", "method": {"name": "r²SCAN with spin–orbit coupling, in the projected form, by second variation, summed by tetrahedra", "program": "dft", "known_error": "On 20 ferromagnetic metals in our tests, given their measured structures and orders, it had the measured easy direction for 16 and the anisotropy constant within a factor of two for 10, but another order can reverse its sign. r²SCAN has no unique form for spins that can tilt. On 60 random magnets with small cells, in the DFT code but with smearing, older PAW data and coarser k-meshes, the spin–orbit part in its multicollinear form, which we trust less, differed from the projected form's by a median of 21%, and had the other sign for 6. In the projected form, second variation came within 10% of self-consistent runs for 56 of the 58 of those that had both."}, "notes": ["In the calculated order, spins are opposed in half of the Mn–Mn pairs at 4.24 Å and in all at 5.99 Å. The real crystal's pattern can be another.", "The anisotropy is for 0 K, and includes the dipolar energy. We haven't tested the orbital moments against measurements.", "The remaining notes are on the crystal's structure and ground state.", "r²SCAN can give a metal moments that are too large, or that the real one lacks, and can choose the wrong order."], "caution": "The crystal's structure or ground state is in some doubt; see the notes after the results.", "values": {"anisotropy_constant_MJ_per_m3": 0.15, "anisotropy_energy_meV_per_magnetic_atom": 0.049, "easy_axis": "[1 −1 1]", "direction_is_clear_of_the_k_point_error": true, "orbital_moments_μB": {"spins along [1 −1 1]": {"Mn": 0.016, "Rh": 0.002, "Ga": 0.001}, "spins along [110]": {"Mn": 0.019, "Rh": 0.01, "Ga": -0.002}}}, "structure": {"cell": {"a": 5.99}, "sites": [["Mn", "4a", 0, 0, 0], ["Rh", "4c", 0.25, 0.25, 0.25], ["Cu", "4d", 0.75, 0.75, 0.75], ["Ga", "4b", 0.5, 0.5, 0.5]], "relaxed_in": "r²SCAN", "starting_structure": "a calculated one from the Open Quantum Materials Database"}, "ground_state": {"method": "r²SCAN", "program": "dft", "energy_above_hull_meV_per_atom": 70, "magnetic_order": "antiferromagnetic"}, "notes_on_the_results": {"notes": ["Spin–orbit coupling is added to the collinear state by second variation. In r²SCAN the spin moments within atomic spheres are Mn ±3.83, Rh ±0.20 μB.", "The easy axis is [1 −1 1]. Spins at right angles to it, along [110], cost 0.049 meV per magnetic atom more, so K = 0.146 MJ/m³, to within about 0.012 from the k-points and how they are summed. The order has less symmetry than the crystal, and this is for the domain whose spins are reversed by the shortest step along [101] and kept by that along [011].", "In meV per magnetic atom, the energy along [110] less that along [1 −1 1] is made of +0.147 from spin–orbit coupling in second variation with smearing, −0.002 from removing the smearing and −0.096 from the dipolar fields between the atoms (without a sample's shape). Half the change in each element's spin–orbit energy is Mn −0.087, Rh +0.186, Cu +0.047, Ga +0.000. That splits what two elements cause together equally between them, and would add up to the first part if second order were exact.", "Orbital moments are means over a site's atoms, projected on orthogonalised (Löwdin) atomic orbitals, in second variation, and positive where parallel to the atom's spin.", "The dipolar part is summed over the spin density of the run without spin–orbit coupling. It leaves out each atom's field on itself, taking an atom to be all the points that lie nearest to it.", "In its projected form, r²SCAN sees the spin density only along the direction that is being tested, so a tilt of the spins away from that direction has no exchange field.", "The finest k-mesh has 3,136 points. The directions' energies are summed on it by tetrahedra, which have no smearing but converge more slowly with the k-mesh. The density, the spin and orbital moments and the elements' shares have a Gaussian smearing of 0.1 eV. The PAW data and the cutoff, of 528 eV, are the defaults of the DFT code.", "The remaining notes are on the crystal's structure and ground state.", "In its magnetic order, a distortion strains the crystal by up to 0.2% and shifts atoms by up to 0.03 Å, which is averaged out in the structure that is given."]}, "run_times": {"this_property": ["r²SCAN single point (8 atoms, 392 k-points, spin-polarised): 11 s on 4 vCPUs (Intel Xeon).", "NumPy and SciPy, dipolar sum over the spin density: 2 s on 4 vCPUs (Intel Xeon).", "r²SCAN single point with force-theorem magnetic anisotropy, continued from the converged state, 2 runs (8 atoms, 392 k-points, spin-polarised): 46 s and 2.9 min (3,136-point k-mesh for the non-self-consistent bands) on 4 vCPUs (Intel Xeon).", "Together these used 16 vCPU-minutes."]}}